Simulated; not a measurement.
{"formula": "Zr9Ni2P4", "space_group": "P4/mbm", "property": "orbital make-up of the electronic states", "method": {"name": "r²SCAN, with Löwdin's projections of the states", "program": "our DFT code", "known_error": "In our tests on 61 crystals, our DFT code and VASP agreed within 0.05 eV on a centre and 1 point on a share nine times in ten, but another choice of orbitals often changes a share by 10 to 60% of itself, and typically moves a centre by 0.1 eV, or by 0.3 for an early metal's d and 0.7 for a metal's p."}, "notes": ["Our DFT code projects the states on free atoms' orbitals, made orthogonal by Löwdin's method, and our own script averages over energy, so counts and shares are approximate.", "A shell's centre is the mean energy of the middle 80% of its filled states, over all its element's atoms, and its marks are the means around their 10% and 90% points. Its count includes its share of the bonds, so a formally empty shell has one too.", "Energies are from the Fermi level, and states are counted down to −12 eV, or −17 for Zr 4d and P 3p. A shell may have gaps between its marks, so its centre is a mean and needn't be a level. Weight in a distant band can pull a mark far out, and the centre too.", "Densities of states are of both spins, and are converged to about 5%, except beside narrow peaks and in dips. Those at the Fermi level are averaged over about 0.1 eV, so beside a steep edge they take in its tail.", "The rest of the states lies in shells that aren't named, such as most elements' outer s, or in no orbital, as between the atoms. Most metals' empty p shells aren't projected on, so their neighbours' counts and shares take in part of that weight."], "values": {"filled_shells": {"Zr 4d": {"electrons_per_atom": 3.1, "centre_eV": -1.89, "lower_mark_eV": -5.6, "upper_mark_eV": -0.2}, "Ni 3d": {"electrons_per_atom": 8.8, "centre_eV": -2.29, "lower_mark_eV": -3.8, "upper_mark_eV": -1.1}, "P 3p": {"electrons_per_atom": 3.8, "centre_eV": -4.16, "lower_mark_eV": -5.6, "upper_mark_eV": -1.8}}, "states_at_the_fermi_level_per_eV_per_atom": 0.95, "mean_states_per_eV_per_atom_in_ranges_from_the_fermi_level": {"−1.5 to 0 eV": 0.9, "−0.3 to 0 eV": 1.1, "0 to 0.3 eV": 0.74, "0 to 1.5 eV": 0.51}, "shares_at_the_fermi_level_percent": {"Zr 4d": 72, "Ni 3d": 12, "P 3p": 4, "the rest": 13}, "states_at_the_fermi_level_per_eV_per_atom_of_its_element": {"Zr 4d": 1.14, "Ni 3d": 0.84, "P 3p": 0.13}}, "structure": {"cell": {"a": 12.046, "c": 3.692}, "sites": [["Zr", "2a", 0, 0, 0], ["Zr", "4g", 0.0963, 0.5963, 0], ["Zr", "4h", 0.3808, 0.8808, 0.5], ["Zr", "8j", 0.1039, 0.8185, 0.5], ["Ni", "4g", 0.2545, 0.7545, 0], ["P", "8i", 0.0564, 0.2246, 0]], "relaxed_in": "r²SCAN", "starting_structure": "a measured one from the Crystallography Open Database"}, "ground_state": {"method": "r²SCAN", "program": "our DFT code", "energy_above_hull_meV_per_atom": 0, "magnetic_order": "none"}, "notes_on_the_results": {"notes": ["Within 1.5 eV of the Fermi level the density of states, per eV and atom and averaged over about 0.1 eV, is highest (1.11) at −0.20 eV. It stays above half of that from −2.63 to +0.42 eV, which reaches beyond those 1.5 eV. Within 1.5 eV of the Fermi level it is lowest (0.27) at +0.95 eV."]}, "run_times": {"this_property": ["Our DFT code, r²SCAN single point with density of states (30 atoms, 90 k-points, 648-point k-mesh for the density of states): 90 s on 16 vCPUs (AMD EPYC)."]}}